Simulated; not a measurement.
{"formula": "Ag2In2SeS3", "space_group": "C2", "property": "Seebeck coefficient against doping and temperature", "of": {"carriers": "holes"}, "method": {"name": "Boltzmann equation at a constant relaxation time, on r²SCAN's bands with spin–orbit coupling and without rVV10", "program": "The DFT code and BoltzTraP2 26.3.1", "known_error": "In our tests on 18 doped crystals with gaps under 1 eV in r²SCAN, it missed 76 measured coefficients by 24 μV/K in the median, and nine in ten by under 100."}, "notes": ["BoltzTraP2 interpolated the bands from 363 k-points that symmetry leaves distinct, and misses further points near the edges by about 1 meV.", "Each mass is that of one parabolic band with as many holes and the same conductivity or Seebeck coefficient. Those are of the holes alone, and count the undoped crystal's own among them.", "The values without an axis are for grains of all orientations side by side. In so low a symmetry the axes are the conductivity's principal ones, which are found anew at each doping and temperature.", "While one sign of carrier conducts, the coefficient depends on how the relaxation time changes with energy, and not on its length. The second set of values has scattering in proportion to the density of states, which in doped crystals missed measurements by more, nearly always falling short, and sometimes had the wrong sign.", "Doping only moves the Fermi level in the static crystal's bands, which is crude at 10²¹ per cm³. Phonon drag and polarons are left out, and whether the crystal can be so doped or so heated isn't calculated.", "The remaining notes are on the crystal's structure and ground state.", "r²SCAN+rVV10 puts Cu's and Ag's filled d levels too high, so such a compound's gap is typically 0.6 to 1.1 eV too narrow, and can close."], "caution": "Some of these results are doubtful; see the notes after them.", "values": {"net_doping_per_cm3": [1e+18, 1e+19, 1e+20, 1e+21], "seebeck_coefficient_microvolt_per_K": {"300 K": [478, 290, 146, 67], "600 K": [632, 438, 256, 122], "900 K": [131, 507, 328, 162]}, "seebeck_coefficient_with_scattering_by_density_of_states_microvolt_per_K": {"300 K": [372, 183, 53, 12], "600 K": [452, 310, 136, 33], "900 K": [-455, 108, 202, 65]}, "seebeck_coefficient_by_axis_microvolt_per_K": {"best conducting": {"300 K": [450, 262, 125, 60], "600 K": [604, 410, 233, 111], "900 K": [157, 488, 309, 151]}, "second": {"300 K": [521, 328, 165, 65], "600 K": [651, 457, 269, 123], "900 K": [121, 517, 337, 166]}, "third": {"300 K": [511, 320, 163, 78], "600 K": [657, 464, 279, 134], "900 K": [108, 523, 344, 170]}}, "conductivity_over_relaxation_time_1e18_per_ohm_m_s": {"300 K": [0.04, 0.38, 3.1, 22], "600 K": [0.028, 0.28, 2.6, 20], "900 K": [0.045, 0.22, 2.1, 18]}, "conductivity_over_relaxation_time_by_axis_1e18_per_ohm_m_s": {"best conducting": {"300 K": [0.069, 0.64, 4.4, 25], "600 K": [0.038, 0.37, 3.3, 22], "900 K": [0.051, 0.27, 2.5, 19]}, "second": {"300 K": [0.028, 0.28, 2.8, 22], "600 K": [0.025, 0.25, 2.4, 20], "900 K": [0.044, 0.21, 2.1, 18]}, "third": {"300 K": [0.024, 0.24, 2.2, 20], "600 K": [0.021, 0.21, 2.1, 19], "900 K": [0.04, 0.19, 1.8, 16]}}, "undoped_seebeck_coefficient_microvolt_per_K": {"600 K": -462, "900 K": -318}, "undoped_seebeck_coefficient_with_scattering_by_density_of_states_microvolt_per_K": {"600 K": -609, "900 K": -394}, "undoped_seebeck_coefficient_by_axis_microvolt_per_K": {"best conducting": {"600 K": -421, "900 K": -306}, "second": {"600 K": -481, "900 K": -324}, "third": {"600 K": -490, "900 K": -326}}, "undoped_conductivity_over_relaxation_time_1e18_per_ohm_m_s": {"600 K": 0.0032, "900 K": 0.07}, "undoped_conductivity_over_relaxation_time_by_axis_1e18_per_ohm_m_s": {"best conducting": {"600 K": 0.0036, "900 K": 0.075}, "second": {"600 K": 0.0032, "900 K": 0.07}, "third": {"600 K": 0.0029, "900 K": 0.064}}, "undoped_carriers_of_each_sign_per_cm3": {"600 K": 1.5e+16, "900 K": 3.7e+17}, "fermi_level_below_the_valence_band_top_eV": {"300 K": [-0.07, -0.01, 0.07, 0.22], "600 K": [-0.23, -0.11, 0.02, 0.19], "900 K": [-0.42, -0.25, -0.06, 0.15]}, "conductivity_mass_in_electron_masses": {"300 K": [0.7, 0.73, 0.9, 1.3], "600 K": [1.0, 1.0, 1.1, 1.4], "900 K": [1.3, 1.3, 1.3, 1.6]}, "seebeck_mass_in_electron_masses": {"300 K": [0.89, 0.94, 1.3, 2.3], "600 K": [1.5, 1.5, 1.7, 2.3], "900 K": [1.9, 1.9, 2.0, 2.3]}, "highest_power_factor_over_relaxation_time_1e10_W_per_m_K2_s": {"300 K": 10, "600 K": 30, "900 K": 46}, "doping_at_that_power_factor_per_cm3": {"300 K": 1e+21, "600 K": 1e+21, "900 K": 1e+21}, "seebeck_coefficient_at_that_power_factor_microvolt_per_K": {"300 K": 67, "600 K": 122, "900 K": 162}, "with_a_coefficient_of_at_least_100_microvolt_per_K": {"highest_power_factor_over_relaxation_time_1e10_W_per_m_K2_s": {"300 K": 8.3}, "doping_at_that_power_factor_per_cm3": {"300 K": 3e+20}, "seebeck_coefficient_at_that_power_factor_microvolt_per_K": {"300 K": 101}}, "gap_of_these_bands_eV": 0.73}, "structure": {"cell": {"a": 12.827, "b": 5.879, "c": 5.974, "beta": 117.4}, "sites": [["Ag", "4c", 0.1346, 0, 0.8647], ["In", "4c", 0.1251, 0.4866, 0.377], ["Se", "2a", 0, 0.7459, 0], ["S", "2b", 0, 0.2502, 0.5], ["S", "4c", 0.2479, 0.2338, 0.2631]], "relaxed_in": "r²SCAN+rVV10", "starting_structure": "a calculated one from the Open Quantum Materials Database"}, "ground_state": {"method": "r²SCAN+rVV10", "program": "dft", "energy_above_hull_meV_per_atom": 7, "magnetic_order": "none"}, "notes_on_the_results": {"notes": ["The undoped crystal's own electrons and holes change the coefficient by 10 μV/K or more up to 10¹⁹ per cm³ at 900 K, and the second set's often at heavier doping and lower temperature too. Those values hang on the gap, and on giving electrons and holes the same relaxation time. r²SCAN usually makes a gap too narrow. HSE06 gives these bands a gap of 1.36 eV.", "The bands have a gap of 0.73 eV, against a gap of 0.74 eV without spin–orbit coupling.", "Within 0.3 eV of their top, the valence bands have maxima at Γ (one valley), at Γ (one valley, 0.17 eV lower) and at Γ (one valley, 0.24 eV lower).", "The undoped values hang on the gap, and the coefficient above all on the assumption that electrons and holes have the same relaxation time. At 600 K they hold only for a perfect crystal, since a real one's defects can outnumber so few carriers. At 300 K the gap is too wide for the sums to give them.", "The highest power factor is sought among the dopings of 10¹⁷ to 10²¹ per cm³ that give the coefficient the carriers' own sign, and leave the Fermi level within 0.5 eV of the gap. At 300, 600 and 900 K it is still rising at one of those limits. At 300 K its coefficient is under 100 μV/K in size, so the carriers' own conduction of heat would leave a poor thermoelectric."]}, "run_times": {"this_property": ["r²SCAN single point, 2 runs (8 atoms): 11 s (48 k-points) and 28 s (200 k-points) on 4 vCPUs (AMD EPYC).", "r²SCAN single point with band energies (8 atoms, 128 k-points, bands at 194 k-points): 14 s on 16 vCPUs (AMD EPYC).", "r²SCAN single point with band energies (8 atoms, 128 k-points, bands at 5 k-points): 16 s on 4 vCPUs (AMD EPYC).", "r²SCAN+SOC single point with band energies, 4 runs (8 atoms, 96 k-points): from 23 s (bands at 40 k-points) to 45 s (bands at 146 k-points) on 16 vCPUs (AMD EPYC), summing to 2.3 min.", "BoltzTraP2, band interpolation and Boltzmann transport (8 atoms, 10 bands, 363 irreducible k-points): 21 s on 4 vCPUs (AMD EPYC).", "BoltzTraP2, band interpolation and search for valleys (8 atoms, 10 bands, 363 irreducible k-points): 18 s on 4 vCPUs (AMD EPYC).", "Together these used 47 vCPU-minutes."]}}